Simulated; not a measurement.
{"formula": "Mn2OF3", "space_group": "Pnma", "property": "Bader charges", "method": {"name": "r²SCAN+U (U = 1.7 eV on Mn), with Bader's analysis of the density", "program": "our DFT code", "known_error": "In our tests on over 100 crystals, our DFT code's and VASP's mean charges of an element differed by 0.01 e in the median, and by about 0.3 e at most, in perchlorates, where our DFT code's match a calculation with all the electrons."}, "notes": ["Sites are numbered by element in the order of the structure's list, and are given only where an element's atoms differ by 0.05 e or more.", "A Bader charge is not an oxidation state: in a salt it's usually smaller, and in an alloy it also counts how the atoms share the space.", "Our own script averages the atoms' charges, and gives any maximum of the density on a bond between two like atoms of a non-metal or metalloid to those atoms.", "The remaining notes are on the crystal's structure and ground state.", "In our tests on five chlorides and bromides, the gap in r²SCAN with a U was up to 1.5 eV too narrow. We have tested no fluoride, whose gap may be several eV too narrow.", "r²SCAN+U can choose the wrong magnetic order, or give one to a crystal that really has none."], "caution": "The crystal's structure or ground state is in some doubt; see the notes after the results.", "values": {"mean_charges_e": {"Mn": 1.79, "O": -1.17, "F": -0.8}, "charges_of_unlike_sites_e": {"Mn1": 1.91, "Mn2": 1.66}, "mean_basin_volumes_Å3": {"Mn": 9.2, "O": 15.7, "F": 14.8}}, "structure": {"cell": {"a": 10.299, "b": 6.07, "c": 5.033}, "sites": [["Mn", "4a", 0, 0, 0], ["Mn", "4c", 0.2347, 0.25, 0.4774], ["O", "4c", 0.4265, 0.25, 0.3424], ["F", "4c", 0.0874, 0.25, 0.7519], ["F", "8d", 0.1623, 0.0104, 0.2145]], "relaxed_in": "r²SCAN+U (U = 1.7 eV on Mn)", "starting_structure": "a calculated one from the Materials Project"}, "ground_state": {"method": "r²SCAN+U", "program": "our DFT code", "energy_above_hull_meV_per_atom": 57, "magnetic_order": "antiferromagnetic"}, "notes_on_the_results": {"notes": ["The remaining notes are on the crystal's structure and ground state.", "Another structure of this formula, one from the Materials Project in space group Imma, lies 26 meV per atom below the crystal."]}, "run_times": {"this_property": ["Our DFT code, r²SCAN+U single point with Bader charges (24 atoms, 120 k-points, spin-polarised): 42 s on 16 vCPUs (AMD EPYC)."]}}